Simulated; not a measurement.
{"formula": "KGdAuSe3", "space_group": "Cmcm", "property": "electric field gradients and quadrupole couplings", "method": {"name": "r²SCAN+rVV10", "program": "dft", "known_error": "These runs use the DFT code's usual PAW data, as the ground state did."}, "notes": ["The gradients are for atoms at rest. Vzz is the tensor's principal value of largest size. A coupling is the size of eQVzz/h, for the isotope's tabulated quadrupole moment Q (Stone, IAEA, INDC(NDS)-0833, 2021). A site's number counts its element's sites in the structure's order.", "Spin–orbit coupling is left out, which can move the gradients at and beside Gd and Au. In our tests it moved some heavy elements' by next to nothing, and Bi's in Bi₂Se₃ by over half.", "The gradient at Gd is less sure than the known error says: in our tests on three metals, Gd's was 0.4 to 1.6 times the measured one.", "The gradients are those of the magnetic state, whose order, uneven filling of the orbitals or slight distortion can give a site a gradient or an asymmetry that the structure's symmetry forbids. Where it makes a site's atoms differ, the largest is given. An NQR line leaves out the hyperfine field of that order, which would split it."], "caution": "Some of these results are doubtful; see the notes after them.", "structure": {"cell": {"a": 4.094, "b": 14.841, "c": 10.622}, "sites": [["K", "4c", 0, 0.2454, 0.25], ["Gd", "4a", 0, 0, 0], ["Au", "4c", 0, 0.5304, 0.25], ["Se", "4c", 0, 0.9199, 0.25], ["Se", "8f", 0, 0.3673, 0.5557]], "relaxed_in": "r²SCAN+rVV10", "starting_structure": "a guess, made by putting other elements into a structure that a learned potential had relaxed, and scaling its cell"}, "values": {"sites": {"K": {"Vzz_1e21_V_per_m2": 0.06, "asymmetry": 0.78, "isotope": "39K", "quadrupole_coupling_size_MHz": 0.082, "highest_NQR_line_MHz": 0.045}, "Gd": {"Vzz_1e21_V_per_m2": 5.78, "asymmetry": 0.41, "isotope": "155Gd", "quadrupole_coupling_size_MHz": 177, "highest_NQR_line_MHz": 91.2}, "Au": {"Vzz_1e21_V_per_m2": -7.76, "asymmetry": 0.25, "Vzz_axis": "along c", "isotope": "197Au", "quadrupole_coupling_size_MHz": 103, "highest_NQR_line_MHz": 51.9}, "Se1": {"Vzz_1e21_V_per_m2": 24.0, "asymmetry": 0.33}, "Se2": {"Vzz_1e21_V_per_m2": 24.1, "asymmetry": 0.16}}}, "ground_state": {"method": "r²SCAN+rVV10", "program": "dft", "energy_above_hull_meV_per_atom": 124, "magnetic_order": "ferromagnetic", "kind_of_order_is_decided_in_this_method": false}, "notes_on_the_results": {"notes": ["By Löwdin's projections in the DFT code, Au's d orbitals hold 9.61 electrons, and dxy + dx²−y² − (dxz + dyz)/2 − dz² is 0.00, with z along the axis of Vzz. These counts move charge from anions to cations, so they compare only between sites with like neighbours, and to about 0.03 electron. A positive imbalance makes Vzz more positive, but uneven p orbitals, which aren't counted, often outweigh it.", "The gradient at Au is less sure than the known error says. Those of linear gold(I) were 11 to 38% too small, and those of square-planar gold(III) up to 1.9 mm/s off, most of all where the measured one is near zero.", "At K, Gd, Se1 and Se2, a coarser mesh of k-points may change the gradient by up to a quarter, or by 0.04 × 10²¹ V/m² where it is small.", "The remaining notes are on the crystal's structure and ground state.", "The magnetic order is undecided, since the lowest states are too close to rank with confidence.", "r²SCAN+rVV10 can choose the wrong magnetic order in a metal."]}, "run_times": {"this_property": ["r²SCAN+rVV10 single point with electric field gradients (12 atoms, 648 k-points, spin-polarised): 7.3 min on 16 vCPUs (Intel Xeon).", "r²SCAN+rVV10 single point with electric field gradients on a coarser k-mesh as a check (12 atoms, 288 k-points, spin-polarised): 95 s on 16 vCPUs (Intel Xeon).", "r²SCAN+rVV10 single point (12 atoms, 320 k-points, spin-polarised): 2.2 min on 16 vCPUs (Intel Xeon).", "Together these used 3.0 vCPU-hours."]}}